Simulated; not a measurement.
{"formula": "AmB2O4Cl", "space_group": "P-1", "property": "orbital make-up of the electronic states", "method": {"name": "r²SCAN, with Löwdin's projections of the states", "program": "our DFT code", "known_error": "In our tests on 61 crystals, our DFT code and VASP agreed within 0.05 eV on a centre and 1 point on a share nine times in ten, but another choice of orbitals often changes a share by 10 to 60% of itself, and typically moves a centre by 0.1 eV, or by 0.3 for an early metal's d and 0.7 for a metal's p."}, "notes": ["Our DFT code projects the states on free atoms' orbitals, made orthogonal by Löwdin's method, and our own script averages over energy, so counts and shares are approximate.", "A shell's centre is the mean energy of the middle 80% of its filled states, over all its element's atoms, and its marks are the means around their 10% and 90% points. Its count includes its share of the bonds, so a formally empty shell has one too.", "What a shell has below the lowest energy that is counted, as in the 2s bands of N, O and F, is left out, so its count can be short.", "Energies are from the valence-band top, and states are counted down to −12 eV. A shell may have gaps between its marks, so its centre is a mean and needn't be a level. Weight in a distant band can pull a mark far out, and the centre too.", "In reality the 5f states of Am are much changed by spin–orbit coupling and by correlation, which are left out, so their figures are only a rough guide.", "The shares of the highest filled and the lowest empty state are means over any states that are degenerate with them. Those within 0.3 eV can differ, since a flatter band nearby can outweigh that state.", "The rest of the states lies in shells that aren't named, such as most elements' outer s, or in no orbital, as between the atoms. Most metals' empty p shells aren't projected on, so their neighbours' counts and shares take in part of that weight.", "The d shell of Am is wide enough to take in part of the neighbours' states, so its weight in the filled states can be too high.", "The remaining notes are on the crystal's structure and ground state.", "Nearly all the compounds of Am from which the hull is built are copies of like elements' compounds, so a missing competing phase is likelier than usual.", "A partly filled 5f shell has several states in r²SCAN, and a calculation can end in one that is up to 0.1 eV per atom above the lowest, with another gap and another ranking of the magnetic orders. In our tests against measurement, r²SCAN bound trivalent americium too weakly, by about 0.8 eV for each Am atom, and tetravalent by 0.4. So it can make americium divalent where it really isn't.", "The ground state's moments on americium are the spins alone, without the orbital moments that spin–orbit coupling brings. In trivalent americium, the usual kind, the orbital moment cancels the spin, so americium may really have no moment.", "r²SCAN puts the filled 5f levels of americium too high and the empty ones too low, so the real gap may be much wider than r²SCAN's, as it was by 1.5 to 2 eV in our tests of three dioxides.", "With spin–orbit coupling a gap in r²SCAN is usually too narrow, so it needn't be nearer the real one than the gap without.", "r²SCAN can choose the wrong magnetic order, or give one to a crystal that really has none."], "caution": "The crystal's structure or ground state is in some doubt; see the notes after the results.", "values": {"filled_shells": {"Am 6d": {"electrons_per_atom": 1.1, "centre_eV": -4.09, "lower_mark_eV": -6.9, "upper_mark_eV": -2.1}, "Am 5f": {"electrons_per_atom": 6.2, "centre_eV": -0.61, "lower_mark_eV": -2.0, "upper_mark_eV": -0.1}, "B 2p": {"electrons_per_atom": 1.1, "centre_eV": -6.78, "lower_mark_eV": -9.7, "upper_mark_eV": -4.0}, "O 2p": {"electrons_per_atom": 4.8, "centre_eV": -4.81, "lower_mark_eV": -9.1, "upper_mark_eV": -2.5}, "Cl 3p": {"electrons_per_atom": 5.4, "centre_eV": -2.23, "lower_mark_eV": -3.5, "upper_mark_eV": -1.4}}, "shares_within_0.3_eV_of_the_valence_band_top_percent": {"Am 5f": 89, "Cl 3p": 4, "O 2p": 4, "Am 6d": 1, "the rest": 1}, "shares_within_0.3_eV_of_the_conduction_band_bottom_percent": {"Am 5f": 90, "O 2p": 6, "Cl 3p": 1, "the rest": 2}, "shares_of_the_highest_filled_state_percent": {"Am 5f": 83, "O 2p": 9, "Cl 3p": 6, "Am 6d": 1, "the rest": 1}, "shares_of_the_lowest_empty_state_percent": {"Am 5f": 94, "O 2p": 3, "the rest": 3}, "other_spins_edge_below_the_valence_band_top_eV": 1.11, "other_spins_edge_above_the_conduction_band_bottom_eV": 2.52, "top_and_bottom_have_opposite_spins": false}, "structure": {"cell": {"a": 4.189, "b": 6.533, "c": 8.037, "alpha": 82.52, "beta": 87.98, "gamma": 71.72}, "sites": [["Am", "2i", 0.2108, 0.0369, 0.2204], ["B", "2i", 0.1733, 0.3457, 0.8515], ["B", "2i", 0.431, 0.4388, 0.1967], ["O", "2i", 0.093, 0.4646, 0.1737], ["O", "2i", 0.169, 0.1473, 0.9185], ["O", "2i", 0.369, 0.7648, 0.7843], ["O", "2i", 0.4886, 0.3697, 0.8163], ["Cl", "2i", 0.1366, 0.2037, 0.5422]], "relaxed_in": "r²SCAN", "starting_structure": "a guess, made by putting other elements into another crystal's structure, with its cell estimated from like compounds, by learned potentials and a fit to DFT's volumes"}, "ground_state": {"method": "r²SCAN", "program": "our DFT code", "energy_above_hull_meV_per_atom": 16, "magnetic_order": "ferromagnetic", "kind_of_order_is_decided_in_this_method": false}, "notes_on_the_results": {"notes": ["The remaining notes are on the crystal's structure and ground state.", "The magnetic order is undecided, since the lowest states are too close to rank with confidence."]}, "run_times": {"this_property": ["Our DFT code, r²SCAN single point with density of states (16 atoms, 160 k-points, 882-point k-mesh for the density of states, spin-polarised): 62 s on 16 vCPUs (AMD EPYC)."]}}